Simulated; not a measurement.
{"material": "amorphous SiO₂/largely crystalline HfO₂ with an oxide layer of 75% Dy and 25% La", "family": "dipole layers between amorphous silica and largely crystalline hafnia", "design": {"dopant": "La", "codopant": "Dy", "share": 75}, "added_cations_1e14_per_cm2": {"Dy": 5.44, "La": 1.81}, "method": "Learned potentials made this structure. NEP89 quenched the two films, and PET-MAD relaxed them, and then, with every mass set to 25 u, melted the middle of the stack at 5000 K, held it at 3200 K for 4.5 ps, cooled it to 1400 K in 9 ps and then to 100 K, and relaxed it. r²SCAN in our DFT code at 500 eV (PAW, Γ point, dipole correction) then relaxed it for up to 12 steps, towards 0.12 eV/Å. Atoms tagged 0 stayed where the potentials put them, and those tagged 2 moved as one body. The undoped stacks' and crystalline oxides' values were calculated beforehand in our DFT code, with the same PAW files. A threshold shift is the vacuum step of a blank, which is the same stack with a layer of HfO₂, less this stack's. The learned potential is poor for open 4f shells, so it melted Y in place of Dy, and only the DFT relaxation tells the two apart. There Dy is trivalent, with its 4f electrons held in the core, so their levels are left out of the gap.", "check_against_measurements": "This method missed its check: for six elements, differences between mean shifts were 0.32 V off, where 0.25 was allowed and predicting no change gives 0.44. That supports a large change's direction, and not its size. The other quantities are unchecked. Measured with Dy alone, in other stacks: about −0.25 V from a 1 nm cap, of which an unknown share reached the interface (Van Elshocht et al., Journal of Vacuum Science and Technology B 27, 209, 2009).", "limits": "There is no silicon channel, gate metal or fixed charge, and the layer was put at the interface by hand. The potentials have no explicit long-range electrostatics. PET-MAD's energies favour large dipoles more than r²SCAN's do, so it probably exaggerates differences between layers. The slab's free faces can set its gap. The melt's height is fixed by an assumed volume for each oxide, which the added thickness mostly repeats.", "note": "This is one small glass. Its step scatters from glass to glass by 0.6 to 1.2 V, depending on the layer, so only the mean of many is a prediction. A state's shares are as our DFT code divides it among the atoms, and another division would give other shares.", "caution": "Some of these results are doubtful; see the notes after them.", "zero_of_the_shifts": "The blank only adds HfO₂ to HfO₂, which should shift nothing, yet its vacuum step lies 0.26 ± 0.05 V from that of the stack with no layer, for an unknown cause. So the zero of these shifts is unsure by about that much, and those from the blank were mostly more negative than the measured ones.", "threshold_shift_of_all_cells_V": {"mean": -0.403, "standard_error": 0.076, "cells": 128, "mean_from_the_stack_with_no_layer": -0.138}, "r2SCAN": {"vacuum_step_hafnia_less_silica_eV": -0.016, "slab_gap_eV": 3.874, "highest_filled_state_shares": {"O": 0.95, "Si": 0.0, "Hf": 0.04, "Dy": 0.0, "La": 0.0}, "lowest_empty_state_shares": {"O": 0.68, "Si": 0.2, "Hf": 0.03, "Dy": 0.07, "La": 0.02}, "threshold_shift_V": -1.336, "largest_force_left_eV_per_angstrom": 0.443, "dopants": {"Dy": {"effective_coordination_number": 5.28, "oxygen_bond_angstrom": 2.279, "share_of_its_oxygens_on_Si": 0.41, "share_of_its_oxygens_on_Hf": 0.66}, "La": {"effective_coordination_number": 6.13, "oxygen_bond_angstrom": 2.457, "share_of_its_oxygens_on_Si": 0.42, "share_of_its_oxygens_on_Hf": 0.67}}, "Si_O_Si_bridges": 42, "oxygens_on_one_Si": 12, "O_O_bonds": 0}, "structure_from_the_learned_potentials": {"cell_angstrom": [10.5, 10.5, 29.0], "elements": "O O O O Si O O Si O Si O Si O O O O O Si Si O O Si Si Si O Si O O O Si O O O Si Si O O O Si O Si O O Si O Si O O Si O O O O O Si O O O O O O Si O Si Si O O O Si O O Si O O Hf O O O O O Hf O Hf Hf O O O Hf Hf O Hf Hf O O Hf Hf O O O O O O O O O Hf O O Hf Hf O O O O O O O Hf O O O Hf Hf Hf O Hf Hf O O O Hf O O O Hf O O O Hf O Hf O Hf O O O O Dy Dy O O O La Dy O O O La Dy Dy O O Dy O", "tags": "11101010110011101010101001111111010100000111000000000001100111001111000111221212221211212222211111112212122121221211212111211122221221122111212211111111111111111111", "positions_angstrom": [[2.558, 5.434, 11.586], [7.991, 8.142, 9.838], [7.144, 4.415, 10.611], [5.884, 2.443, 5.476], [9.805, 2.35, 10.696], [0.564, 1.267, 5.391], [6.701, 2.742, 12.638], [8.22, 1.629, 8.276], [8.839, 5.879, 9.141], [2.955, 5.961, 10.137], [4.979, 0.571, 7.242], [3.121, 4.092, 7.659], [6.958, 8.508, 12.229], [0.746, 9.162, 10.065], [1.75, 7.819, 12.157], [8.508, 2.124, 5.237], [9.587, 8.752, 12.007], [9.2, 8.319, 5.854], [1.667, 8.366, 8.981], [8.0, 7.351, 5.248], [5.647, 0.967, 9.809], [5.835, 0.018, 8.495], [8.244, 7.925, 11.47], [1.862, 1.843, 8.754], [3.276, 1.653, 5.608], [4.366, 8.006, 8.939], [8.438, 1.882, 9.843], [3.294, 4.806, 9.082], [9.716, 3.983, 10.837], [1.908, 6.31, 12.854], [4.84, 3.29, 10.93], [1.742, 6.822, 9.481], [7.012, 6.582, 7.525], [8.585, 5.127, 10.549], [3.934, 6.487, 6.146], [3.146, 9.04, 9.15], [9.583, 1.3, 7.473], [5.411, 6.386, 5.452], [4.66, 1.943, 6.426], [0.157, 7.94, 5.204], [6.974, 6.236, 5.923], [1.138, 10.249, 12.688], [3.112, 1.698, 9.761], [6.061, 3.996, 11.78], [1.915, 0.639, 7.662], [9.534, 1.0, 5.87], [1.792, 3.168, 7.791], [2.84, 7.321, 5.287], [8.152, 7.243, 8.485], [7.395, 0.229, 8.088], [2.162, 9.77, 5.401], [4.149, 7.168, 7.588], [7.429, 4.682, 5.605], [3.195, 5.057, 6.371], [1.643, 8.293, 5.784], [0.271, 6.941, 17.125], [4.308, 6.952, 10.188], [9.048, 9.944, 5.602], [7.467, 2.858, 7.518], [8.568, 6.31, 11.726], [4.556, 0.906, 12.024], [9.607, 7.885, 16.603], [4.41, 3.12, 7.515], [1.981, 0.748, 6.016], [4.432, 1.754, 10.668], [0.587, 1.931, 9.791], [5.66, 8.956, 8.823], [9.46, 1.549, 12.038], [7.337, 3.072, 5.91], [9.196, 7.953, 7.456], [1.437, 8.235, 7.381], [0.733, 9.011, 11.73], [9.886, 0.34, 18.386], [4.018, 3.422, 19.972], [2.238, 0.459, 23.368], [0.486, 6.858, 23.792], [2.887, 3.148, 16.02], [2.241, 9.706, 21.784], [5.099, 1.702, 15.28], [5.739, 9.713, 21.78], [9.237, 0.46, 23.366], [5.738, 7.186, 21.981], [9.074, 9.357, 19.564], [5.738, 0.463, 23.364], [9.609, 3.268, 18.007], [2.018, 9.232, 18.444], [5.738, 1.936, 21.974], [6.91, 2.304, 14.817], [7.489, 8.3, 22.264], [7.489, 4.418, 23.737], [5.738, 5.712, 23.369], [0.49, 3.046, 22.266], [3.989, 4.417, 23.74], [0.528, 3.261, 20.228], [1.036, 0.022, 17.203], [1.515, 7.19, 18.702], [2.894, 7.284, 16.942], [2.963, 6.207, 19.585], [0.345, 5.776, 19.641], [8.146, 1.521, 16.224], [0.488, 4.416, 23.737], [9.239, 7.181, 21.971], [0.32, 8.438, 20.09], [7.491, 6.86, 23.791], [6.198, 2.615, 17.992], [7.489, 3.05, 22.263], [2.238, 7.178, 21.978], [7.39, 8.352, 20.183], [3.987, 8.298, 22.268], [0.886, 3.214, 16.682], [7.489, 9.668, 23.739], [0.487, 9.665, 23.734], [7.675, 3.094, 20.073], [2.238, 1.929, 21.976], [0.788, 1.335, 15.716], [3.969, 8.792, 20.197], [3.986, 6.858, 23.796], [9.36, 4.486, 19.652], [9.239, 1.932, 21.976], [2.031, 1.39, 18.385], [5.195, 5.163, 17.763], [2.211, 4.414, 19.702], [3.988, 3.049, 22.266], [5.798, 9.529, 19.591], [10.288, 9.251, 15.976], [2.744, 10.416, 19.833], [2.238, 5.709, 23.369], [5.738, 4.464, 21.782], [3.988, 1.609, 23.792], [3.99, 9.667, 23.741], [5.932, 4.121, 19.326], [7.487, 1.61, 23.789], [9.236, 9.709, 21.781], [1.886, 4.661, 17.718], [8.128, 1.827, 18.17], [9.239, 4.458, 21.78], [0.488, 1.607, 23.795], [4.489, 0.59, 19.212], [4.17, 8.592, 16.309], [7.563, 0.581, 13.819], [9.238, 5.712, 23.363], [4.289, 9.091, 14.314], [0.489, 8.295, 22.263], [2.24, 4.458, 21.784], [0.47, 5.866, 13.296], [5.671, 5.269, 12.635], [3.13, 10.398, 16.344], [9.165, 5.351, 14.342], [6.832, 6.693, 17.284], [5.315, 6.934, 15.581], [10.483, 4.067, 15.31], [7.442, 0.249, 19.263], [9.792, 0.348, 14.173], [3.55, 5.338, 16.193], [7.438, 4.173, 14.972], [8.643, 8.27, 17.876], [7.6, 5.422, 18.965], [3.329, 0.609, 14.029], [5.142, 7.209, 13.403], [4.128, 1.827, 17.295], [3.1, 6.306, 13.971], [8.563, 7.056, 15.653], [7.139, 0.726, 11.819], [5.618, 8.639, 17.751]]}, "structure_after_r2SCAN": {"cell_angstrom": [10.5, 10.5, 29.0], "elements": "O O O O Si O O Si O Si O Si O O O O O Si Si O O Si Si Si O Si O O O Si O O O Si Si O O O Si O Si O O Si O Si O O Si O O O O O Si O O O O O O Si O Si Si O O O Si O O Si O O Hf O O O O O Hf O Hf Hf O O O Hf Hf O Hf Hf O O Hf Hf O O O O O O O O O Hf O O Hf Hf O O O O O O O Hf O O O Hf Hf Hf O Hf Hf O O O Hf O O O Hf O O O Hf O Hf O Hf O O O O Dy Dy O O O La Dy O O O La Dy Dy O O Dy O", "tags": "11101010110011101010101001111111010100000111000000000001100111001111000111221212221211212222211111112212122121221211212111211122221221122111212211111111111111111111", "positions_angstrom": [[2.477, 5.372, 11.501], [7.995, 8.133, 9.82], [7.164, 4.437, 10.503], [5.884, 2.443, 5.476], [9.802, 2.334, 10.691], [0.564, 1.267, 5.391], [6.868, 2.912, 12.672], [8.22, 1.629, 8.276], [8.892, 5.88, 9.084], [2.941, 5.954, 10.104], [4.979, 0.571, 7.242], [3.121, 4.092, 7.659], [6.991, 8.515, 12.173], [0.718, 9.176, 9.999], [1.748, 7.799, 12.022], [8.508, 2.124, 5.237], [9.619, 8.729, 11.965], [9.2, 8.319, 5.854], [1.665, 8.37, 8.966], [8.0, 7.351, 5.248], [5.64, 1.004, 9.757], [5.835, 0.018, 8.495], [8.277, 7.93, 11.441], [1.862, 1.843, 8.754], [3.276, 1.653, 5.608], [4.358, 8.01, 8.939], [8.433, 1.928, 9.823], [3.336, 4.812, 9.062], [9.716, 3.978, 10.86], [1.915, 6.317, 12.76], [4.915, 3.302, 10.906], [1.751, 6.818, 9.423], [7.012, 6.582, 7.525], [8.613, 5.12, 10.474], [3.934, 6.487, 6.146], [3.143, 9.046, 9.146], [9.583, 1.3, 7.473], [5.411, 6.386, 5.452], [4.66, 1.943, 6.426], [0.157, 7.94, 5.204], [6.974, 6.236, 5.923], [1.162, 10.27, 12.572], [3.116, 1.734, 9.762], [6.131, 4.041, 11.731], [1.915, 0.639, 7.662], [9.534, 1.0, 5.87], [1.792, 3.168, 7.791], [2.84, 7.321, 5.287], [8.152, 7.243, 8.485], [7.395, 0.229, 8.088], [2.162, 9.77, 5.401], [4.149, 7.168, 7.588], [7.429, 4.682, 5.605], [3.195, 5.057, 6.371], [1.643, 8.293, 5.784], [0.488, 6.571, 16.677], [4.29, 6.965, 10.201], [9.048, 9.944, 5.602], [7.467, 2.858, 7.518], [8.598, 6.298, 11.661], [4.659, 0.951, 11.994], [9.879, 7.605, 16.177], [4.41, 3.12, 7.515], [1.981, 0.748, 6.016], [4.455, 1.783, 10.644], [0.585, 1.931, 9.78], [5.656, 8.956, 8.827], [9.436, 1.504, 11.996], [7.337, 3.072, 5.91], [9.196, 7.953, 7.456], [1.437, 8.235, 7.381], [0.75, 9.024, 11.663], [10.103, 0.122, 18.095], [4.242, 3.092, 19.384], [2.461, 0.121, 22.906], [0.708, 6.52, 23.33], [2.857, 2.932, 15.275], [2.464, 9.368, 21.322], [5.208, 1.745, 15.174], [5.962, 9.375, 21.318], [9.46, 0.123, 22.904], [5.961, 6.848, 21.519], [9.286, 9.023, 19.135], [5.961, 0.125, 22.903], [9.863, 3.094, 17.549], [2.231, 8.98, 18.073], [5.961, 1.598, 21.513], [7.022, 2.358, 14.964], [7.712, 7.962, 21.802], [7.712, 4.08, 23.275], [5.961, 5.375, 22.907], [0.713, 2.708, 21.804], [4.212, 4.079, 23.279], [0.696, 2.969, 19.779], [1.269, -0.15, 16.942], [1.75, 6.928, 18.262], [3.097, 7.064, 16.579], [3.168, 5.874, 19.108], [0.602, 5.47, 19.166], [8.475, 1.352, 15.962], [0.711, 4.078, 23.275], [9.462, 6.843, 21.509], [0.538, 8.103, 19.643], [7.714, 6.522, 23.329], [6.521, 2.388, 17.471], [7.712, 2.712, 21.801], [2.461, 6.841, 21.516], [7.621, 8.02, 19.738], [4.21, 7.96, 21.806], [0.912, 3.085, 16.02], [7.712, 9.33, 23.277], [0.71, 9.327, 23.273], [7.914, 2.803, 19.613], [2.461, 1.591, 21.514], [0.935, 1.121, 15.439], [4.219, 8.469, 19.739], [4.209, 6.521, 23.334], [9.585, 4.259, 19.208], [9.462, 1.594, 21.514], [2.253, 1.132, 18.206], [5.337, 4.803, 17.258], [2.384, 4.094, 19.215], [4.211, 2.711, 21.804], [6.049, 9.197, 19.119], [10.604, 9.01, 15.687], [3.036, 10.133, 19.454], [2.461, 5.371, 22.908], [5.961, 4.126, 21.32], [4.21, 1.271, 23.33], [4.212, 9.329, 23.279], [6.182, 3.886, 18.845], [7.71, 1.272, 23.328], [9.459, 9.371, 21.319], [2.14, 4.264, 17.207], [8.444, 1.548, 17.925], [9.462, 4.12, 21.318], [0.711, 1.269, 23.333], [4.768, 0.295, 18.755], [4.328, 8.467, 16.004], [7.481, 0.632, 13.798], [9.461, 5.374, 22.901], [4.327, 9.093, 14.082], [0.712, 7.957, 21.801], [2.463, 4.12, 21.323], [0.522, 5.883, 13.304], [5.751, 5.329, 12.542], [3.326, 10.348, 16.154], [9.11, 5.153, 13.844], [7.045, 6.249, 16.621], [5.421, 6.829, 15.165], [10.274, 3.533, 14.559], [7.67, -0.053, 18.886], [9.725, 0.216, 14.096], [3.722, 5.162, 15.722], [7.468, 4.322, 15.158], [8.912, 7.975, 17.444], [7.782, 5.144, 18.489], [3.289, 0.766, 13.967], [5.13, 7.33, 13.082], [4.223, 1.812, 17.156], [3.167, 6.307, 13.764], [8.81, 6.886, 15.164], [7.096, 0.851, 11.843], [5.877, 8.384, 17.294]]}, "notes_on_the_results": {"known_limit": "Where our DFT code holds a lanthanide's 4f shell in the core, it uses pslibrary's PAW files with an added f projector. That projector was set by agreement with VASP, so a repeat in VASP isn't wholly independent. "}, "run_times": ["melt and quench of 2 cells with the learned potential PET-MAD, 64 runs (164 atoms): 2,496 to 7,906 s each on 4 vCPUs (AMD EPYC, Intel Xeon).", "r²SCAN relaxation in our DFT code, 128 runs (164 atoms): 144 to 1,318 s each on 16 vCPUs (AMD EPYC, Intel Xeon).", "HSE06 single point in our DFT code, 4 runs (164 atoms): 440 to 667 s each on 16 vCPUs (AMD EPYC)."]}